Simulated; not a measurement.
{"formula": "NbVP", "space_group": "P-62m", "property": "plasma frequency and Fermi velocity", "method": {"name": "r²SCAN", "program": "The DFT code and BoltzTraP2 26.3.1", "known_error": "In our tests on 28 metals, its plasma frequencies missed the measured ones by 13% in the median and were mostly too high, most of all in the magnets Fe and FeSn, at 1.7 and 2.6 times the measured."}, "notes": ["BoltzTraP2 interpolated the bands from 336 irreducible k-points. The sums over the Fermi surface are at 300 K, without spin–orbit coupling. The plasma frequency is Drude's, unscreened. All electrons are taken to have one mean free path λ, which isn't calculated. Correlations that make electrons heavier are left out."], "caution": "The crystal's structure or ground state is in some doubt; see the notes after the results.", "values": {"plasma_frequency_eV": 1.85, "rms_fermi_velocity_1e5_m_per_s": 2.32, "resistivity_times_mean_free_path_1e-16_ohm_m2": 34.7, "lowest_plasma_frequency_eV": 1.61, "highest_plasma_frequency_eV": 2.25, "resistivity_times_mean_free_path_along_best_axis_1e-16_ohm_m2": 22.1, "resistivity_times_mean_free_path_along_worst_axis_1e-16_ohm_m2": 48.7}, "structure": {"cell": {"a": 6.567, "c": 3.346}, "sites": [["Nb", "3f", 0.4061, 0, 0], ["V", "3g", 0.7476, 0, 0.5], ["P", "1a", 0, 0, 0], ["P", "2d", "1/3", "2/3", 0.5]], "relaxed_in": "r²SCAN", "starting_structure": "a calculated one from the Open Quantum Materials Database"}, "ground_state": {"method": "r²SCAN", "program": "dft", "energy_above_hull_meV_per_atom": 32, "magnetic_order": "none"}, "notes_on_the_results": {"notes": ["The plasma frequency is 1.61 eV in the ab plane and 2.25 along c, with a root mean square of 1.85. On their own k-mesh, these sums have 0.34 states per eV and atom at the Fermi level.", "The resistivity times λ is 48.7 × 10⁻¹⁶ Ω m² in the ab plane and 22.1 along c, with a harmonic mean of 34.7.", "The remaining notes are on the crystal's structure and ground state.", "The crystal lies 32 meV per atom above another structure of this formula, one from the Materials Project in space group Pnma."]}, "run_times": {"this_property": ["r²SCAN single point with band energies, 2 runs (9 atoms, 432 k-points): 25 s (bands at 64 k-points) and 38 s (bands at 154 k-points) on 4 vCPUs (Intel Xeon).", "r²SCAN single point with band energies, 3 runs (9 atoms, 432 k-points): from 11 s (bands at 336 k-points) to 22 s (bands at 320 k-points) on 16 vCPUs (Intel Xeon), summing to 52 s.", "BoltzTraP2, band interpolation and Boltzmann transport, 3 runs (9 atoms, 6 bands): from 3 s (64 irreducible k-points) to 4 s (336 irreducible k-points) on 4 vCPUs (AMD EPYC), summing to 10 s.", "Together these used 19 vCPU-minutes."]}}